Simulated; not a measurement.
{"formula": "BaRuO3", "space_group": "P6_3/mmc", "property": "plasma frequency and Fermi velocity", "method": {"name": "r²SCAN", "program": "The DFT code and BoltzTraP2 26.3.1", "known_error": "In our tests on 28 metals, its plasma frequencies missed the measured ones by 13% in the median and were mostly too high, most of all in the magnets Fe and FeSn, at 1.7 and 2.6 times the measured."}, "notes": ["BoltzTraP2 interpolated the bands from 5558 irreducible k-points. The sums over the Fermi surface are at 300 K, without spin–orbit coupling. The plasma frequency is Drude's, unscreened. All electrons are taken to have one mean free path λ, which isn't calculated. Correlations that make electrons heavier are left out.", "These are the figures of the magnetic order that is given, and can change much with that order.", "The remaining notes are on the crystal's structure and ground state.", "The measured crystal that matches it was made under high pressure, and may be only metastable at normal pressure.", "Without a U, r²SCAN can turn an insulating oxide or halide with moments into a metal.", "r²SCAN can give a metal moments that are too large, or that the real one lacks, and can choose the wrong order."], "caution": "The crystal's structure or ground state is in some doubt; see the notes after the results.", "values": {"plasma_frequency_eV": 1.54, "rms_fermi_velocity_1e5_m_per_s": 2.3, "resistivity_times_mean_free_path_1e-16_ohm_m2": 51.4, "lowest_plasma_frequency_eV": 1.24, "highest_plasma_frequency_eV": 2.01, "resistivity_times_mean_free_path_along_best_axis_1e-16_ohm_m2": 32.0, "resistivity_times_mean_free_path_along_worst_axis_1e-16_ohm_m2": 74.0, "spin_polarisation_of_current_percent": -100}, "structure": {"cell": {"a": 5.744, "c": 14.124}, "sites": [["Ba", "2b", 0, 0, 0.25], ["Ba", "4f", "1/3", "2/3", 0.0906], ["Ru", "2a", 0, 0, 0], ["Ru", "4f", "1/3", "2/3", 0.6564], ["O", "6h", 0.5148, 0.0296, 0.25], ["O", "12k", 0.1645, 0.329, 0.5801]], "relaxed_in": "r²SCAN", "starting_structure": "a measured one from the Crystallography Open Database"}, "ground_state": {"method": "r²SCAN", "program": "dft", "energy_above_hull_meV_per_atom": 0, "magnetic_order": "ferromagnetic"}, "notes_on_the_results": {"notes": ["The plasma frequency is 1.24 eV in the ab plane and 2.01 along c, with a root mean square of 1.54.", "The resistivity times λ is 74.0 × 10⁻¹⁶ Ω m² in the ab plane and 32.0 along c, with a harmonic mean of 51.4.", "The mean plasma frequency is 0.00 eV for the majority spin and 1.54 eV for the minority spin, which add in squares. In these sums the two spins have 0.00 and 0.23 states per eV and atom. With one relaxation time, the current's spin polarisation is 100%, in favour of the minority spin.", "The remaining notes are on the crystal's structure and ground state.", "The Ru ions lie on a symmetry axis and, by a rough count from the net moment, may have their d level partly filled, and no run started from a Jahn–Teller distortion that alternates from ion to ion. So r²SCAN could have missed a gap that needs such a distortion, or an order of the orbitals or charges.", "The ground state leaves out spin–orbit coupling, which is strong on Ru, and can change or remove the moments, and with them the order and any gap."]}, "run_times": {"this_property": ["r²SCAN single point with band energies, 38 runs (30 atoms, 324 k-points, spin-polarised): from 77 s (bands at 30 k-points) to 5.3 min (bands at 320 k-points) on 16 vCPUs, summing to 1.8 h.", "BoltzTraP2, band interpolation and Boltzmann transport, 6 runs (30 atoms): from 3 s (16 bands, 30 irreducible k-points) to 40 s (17 bands, 2,000 irreducible k-points) on 4 vCPUs (AMD EPYC), summing to 64 s.", "BoltzTraP2, band interpolation and Boltzmann transport (30 atoms, 18 bands, 5,558 irreducible k-points): 3.4 min on 32 vCPUs (Intel Xeon).", "Together these used 30 vCPU-hours."]}}